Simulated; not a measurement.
{"series": "On the (110) face of a rutile difluoride, a metal atom takes 2 I in exchange for the surface's halide", "what_changes": "the compound", "about": "These values are gathered from the members' own records, and the series may have further members that aren't given here. A pair of members is compared in the methods that have both. The methods disagree on it if two put it in opposite orders, each by more than any stated margin, and it's otherwise too close to tell if one is within that margin. Signs are counted likewise. A percentage is null where the mean size is within the margin. Agreement between methods doesn't show that they're right.", "quantities": [{"quantity": "the energy to take up the last ligand from its acid, in eV", "methods_and_checks": ["A model of a step in thermal atomic layer etching. Materials and reagents are varied systematically, so this pair needn't be a known or workable etch. Each value is the energy of its equation's right side less the left, so a large positive one is a very unfavourable step. What isn't in square brackets is a gas. Each gas is the one written molecule, though some would condense or form dimers, as those of Al and Ga do strongly. Plane-wave PAW DFT, with no zero-point terms. Learned potentials proposed the structures, r²SCAN+rVV10 converged them, and any other method is a single point on those. RPBE has no dispersion term, so can put a state that dispersion binds, as it does a large adsorbed molecule, far too high. This sort missed our check against the temperatures at which chlorosilanes and TiCl₄ begin to etch fluoride powders, which tests only an order. Over 17 cases, the energy of an atom's whole removal from one flat face in r²SCAN+rVV10 put 28 of 38 like pairs (74%) in the measured order, where the mark was 75% and chance gives 50%. Those cases rest on seven slabs, and no other ligand or sort of surface was tested. With two or more ligands on the atom, one search alone can miss a far lower form. "], "members": [{"member": "MgF₂", "note": "[Mg with 1 I] + HI → [Mg with 2 I] + HF. With 2 I, a ligand is mainly bonded to a neighbouring Mg atom. By a learned potential, the surface with 2 I on its Mg atom and 2 F fewer is metastable by about 0.8 eV.", "r²SCAN+rVV10": 1.27, "HSE06-D3(BJ)": 0.94, "rev-vdW-DF2": 1.37, "RPBE": 1.66, "ωB97M-V": 1.19}, {"member": "NiF₂", "note": "[Ni with 1 I] + HI → [Ni with 2 I] + HF.", "r²SCAN+rVV10": -0.01, "HSE06-D3(BJ)": -0.1, "rev-vdW-DF2": -0.32, "RPBE": 0.19, "ωB97M-V": 0.09}, {"member": "ZnF₂", "note": "[Zn with 1 I] + HI → [Zn with 2 I] + HF. By a learned potential, the surface with 2 I on its Zn atom and 2 F fewer is metastable by about 0.2 eV.", "r²SCAN+rVV10": -0.19, "HSE06-D3(BJ)": -0.33, "rev-vdW-DF2": -0.16, "RPBE": 0.31, "ωB97M-V": -0.2}], "agreement": {"margin": 0.03, "all methods but RPBE": {"on_each_member's_sign": {"agree": 2, "disagree": 1}, "on_each_pair's_order": {"agree": 2, "disagree": 1}}, "all methods": {"on_each_member's_sign": {"agree": 1, "disagree": 2}, "on_each_pair's_order": {"agree": 2, "disagree": 1}}, "HSE06-D3(BJ) against r²SCAN+rVV10": {"on_each_member's_sign": {"agree": 2, "disagree": 0, "too_close_to_tell": 1}, "on_each_pair's_order": {"agree": 3, "disagree": 0}, "mean_difference": -0.187, "mean_absolute_difference_as_percent_of_the_mean_size": 38.1, "mean_absolute_difference_in_changes_between_members_as_percent_of_their_mean_size": 16.4}, "rev-vdW-DF2 against r²SCAN+rVV10": {"on_each_member's_sign": {"agree": 2, "disagree": 0, "too_close_to_tell": 1}, "on_each_pair's_order": {"agree": 2, "disagree": 1}, "mean_difference": -0.06, "mean_absolute_difference_as_percent_of_the_mean_size": 29.9, "mean_absolute_difference_in_changes_between_members_as_percent_of_their_mean_size": 28.1}, "ωB97M-V against r²SCAN+rVV10": {"on_each_member's_sign": {"agree": 2, "disagree": 0, "too_close_to_tell": 1}, "on_each_pair's_order": {"agree": 3, "disagree": 0}, "mean_difference": 0.00333, "mean_absolute_difference_as_percent_of_the_mean_size": 12.9, "mean_absolute_difference_in_changes_between_members_as_percent_of_their_mean_size": 12.3}, "RPBE against r²SCAN+rVV10": {"on_each_member's_sign": {"agree": 1, "disagree": 1, "too_close_to_tell": 1}, "on_each_pair's_order": {"agree": 2, "disagree": 1}, "mean_difference": 0.363, "mean_absolute_difference_as_percent_of_the_mean_size": 74.1, "mean_absolute_difference_in_changes_between_members_as_percent_of_their_mean_size": 20.5}}}, {"quantity": "the energy for the atom to leave with its ligands, in eV", "methods_and_checks": ["A model of a step in thermal atomic layer etching. Materials and reagents are varied systematically, so this pair needn't be a known or workable etch. Each value is the energy of its equation's right side less the left, so a large positive one is a very unfavourable step. What isn't in square brackets is a gas. Each gas is the one written molecule, though some would condense or form dimers, as those of Al and Ga do strongly. Plane-wave PAW DFT, with no zero-point terms. Learned potentials proposed the structures, r²SCAN+rVV10 converged them, and any other method is a single point on those. RPBE has no dispersion term, so can put a state that dispersion binds, as it does a large adsorbed molecule, far too high. This sort missed our check against the temperatures at which chlorosilanes and TiCl₄ begin to etch fluoride powders, which tests only an order. Over 17 cases, the energy of an atom's whole removal from one flat face in r²SCAN+rVV10 put 28 of 38 like pairs (74%) in the measured order, where the mark was 75% and chance gives 50%. Those cases rest on seven slabs, and no other ligand or sort of surface was tested. With two or more ligands on the atom, one search alone can miss a far lower form. "], "members": [{"member": "MgF₂", "note": "[Mg with 2 I] → [vacancy] + MgI₂. With 2 I, a ligand is mainly bonded to a neighbouring Mg atom. By a learned potential, the surface with 2 I on its Mg atom and 2 F fewer is metastable by about 0.8 eV. In r²SCAN+rVV10 the vacancy can heal by 1.0 eV.", "r²SCAN+rVV10": 3.83, "HSE06-D3(BJ)": 3.94, "rev-vdW-DF2": 3.05, "RPBE": 1.39, "ωB97M-V": 3.73}, {"member": "NiF₂", "note": "[Ni with 2 I] → [vacancy] + NiI₂. In r²SCAN+rVV10 the vacancy can heal by 0.9 eV. HSE06-D3(BJ) is less sure here.", "r²SCAN+rVV10": 4.29, "HSE06-D3(BJ)": 3.96, "rev-vdW-DF2": 3.24, "RPBE": 1.08, "ωB97M-V": 4.35}, {"member": "ZnF₂", "note": "[Zn with 2 I] → [vacancy] + ZnI₂. By a learned potential, the surface with 2 I on its Zn atom and 2 F fewer is metastable by about 0.2 eV. In r²SCAN+rVV10 the vacancy can heal by 0.7 eV.", "r²SCAN+rVV10": 2.85, "HSE06-D3(BJ)": 2.48, "rev-vdW-DF2": 2.05, "RPBE": -0.02, "ωB97M-V": 2.66}], "agreement": {"margin": 0.03, "all methods but RPBE": {"on_each_member's_sign": {"agree": 3, "disagree": 0}, "on_each_pair's_order": {"agree": 2, "disagree": 0, "too_close_to_tell": 1}}, "all methods": {"on_each_member's_sign": {"agree": 2, "disagree": 0, "too_close_to_tell": 1}, "on_each_pair's_order": {"agree": 2, "disagree": 1}}, "HSE06-D3(BJ) against r²SCAN+rVV10": {"on_each_member's_sign": {"agree": 3, "disagree": 0}, "on_each_pair's_order": {"agree": 2, "disagree": 0, "too_close_to_tell": 1}, "mean_difference": -0.197, "mean_absolute_difference_as_percent_of_the_mean_size": 7.4, "mean_absolute_difference_in_changes_between_members_as_percent_of_their_mean_size": 33.3}, "rev-vdW-DF2 against r²SCAN+rVV10": {"on_each_member's_sign": {"agree": 3, "disagree": 0}, "on_each_pair's_order": {"agree": 3, "disagree": 0}, "mean_difference": -0.877, "mean_absolute_difference_as_percent_of_the_mean_size": 24.0, "mean_absolute_difference_in_changes_between_members_as_percent_of_their_mean_size": 18.7}, "ωB97M-V against r²SCAN+rVV10": {"on_each_member's_sign": {"agree": 3, "disagree": 0}, "on_each_pair's_order": {"agree": 3, "disagree": 0}, "mean_difference": -0.0767, "mean_absolute_difference_as_percent_of_the_mean_size": 3.2, "mean_absolute_difference_in_changes_between_members_as_percent_of_their_mean_size": 17.4}, "RPBE against r²SCAN+rVV10": {"on_each_member's_sign": {"agree": 2, "disagree": 0, "too_close_to_tell": 1}, "on_each_pair's_order": {"agree": 2, "disagree": 1}, "mean_difference": -2.84, "mean_absolute_difference_as_percent_of_the_mean_size": 77.7, "mean_absolute_difference_in_changes_between_members_as_percent_of_their_mean_size": 53.5}}}, {"quantity": "the energy of the whole removal from this site, in eV", "methods_and_checks": ["A model of a step in thermal atomic layer etching. Materials and reagents are varied systematically, so this pair needn't be a known or workable etch. Each value is the energy of its equation's right side less the left, so a large positive one is a very unfavourable step. What isn't in square brackets is a gas. Each gas is the one written molecule, though some would condense or form dimers, as those of Al and Ga do strongly. Plane-wave PAW DFT, with no zero-point terms. Learned potentials proposed the structures, r²SCAN+rVV10 converged them, and any other method is a single point on those. RPBE has no dispersion term, so can put a state that dispersion binds, as it does a large adsorbed molecule, far too high. This sort missed our check against the temperatures at which chlorosilanes and TiCl₄ begin to etch fluoride powders, which tests only an order. Over 17 cases, the energy of an atom's whole removal from one flat face in r²SCAN+rVV10 put 28 of 38 like pairs (74%) in the measured order, where the mark was 75% and chance gives 50%. Those cases rest on seven slabs, and no other ligand or sort of surface was tested. With two or more ligands on the atom, one search alone can miss a far lower form. "], "members": [{"member": "MgF₂", "note": "[surface] + 2 HI → [vacancy] + MgI₂ + 2 HF. In r²SCAN+rVV10 the vacancy can heal by 1.0 eV.", "r²SCAN+rVV10": 5.65, "HSE06-D3(BJ)": 5.19, "rev-vdW-DF2": 5.06, "RPBE": 3.89, "ωB97M-V": 5.4}, {"member": "NiF₂", "note": "[surface] + 2 HI → [vacancy] + NiI₂ + 2 HF. In r²SCAN+rVV10 the vacancy can heal by 0.9 eV. HSE06-D3(BJ) is less sure here.", "r²SCAN+rVV10": 3.86, "HSE06-D3(BJ)": 3.37, "rev-vdW-DF2": 2.3, "RPBE": 0.97, "ωB97M-V": 4.03}, {"member": "ZnF₂", "note": "[surface] + 2 HI → [vacancy] + ZnI₂ + 2 HF. In r²SCAN+rVV10 the vacancy can heal by 0.7 eV.", "r²SCAN+rVV10": 2.19, "HSE06-D3(BJ)": 1.54, "rev-vdW-DF2": 1.39, "RPBE": 0.09, "ωB97M-V": 1.97}], "agreement": {"margin": 0.03, "all methods but RPBE": {"on_each_member's_sign": {"agree": 3, "disagree": 0}, "on_each_pair's_order": {"agree": 3, "disagree": 0}}, "all methods": {"on_each_member's_sign": {"agree": 3, "disagree": 0}, "on_each_pair's_order": {"agree": 3, "disagree": 0}}, "HSE06-D3(BJ) against r²SCAN+rVV10": {"on_each_member's_sign": {"agree": 3, "disagree": 0}, "on_each_pair's_order": {"agree": 3, "disagree": 0}, "mean_difference": -0.533, "mean_absolute_difference_as_percent_of_the_mean_size": 13.7, "mean_absolute_difference_in_changes_between_members_as_percent_of_their_mean_size": 5.5}, "rev-vdW-DF2 against r²SCAN+rVV10": {"on_each_member's_sign": {"agree": 3, "disagree": 0}, "on_each_pair's_order": {"agree": 3, "disagree": 0}, "mean_difference": -0.983, "mean_absolute_difference_as_percent_of_the_mean_size": 25.2, "mean_absolute_difference_in_changes_between_members_as_percent_of_their_mean_size": 28.0}, "ωB97M-V against r²SCAN+rVV10": {"on_each_member's_sign": {"agree": 3, "disagree": 0}, "on_each_pair's_order": {"agree": 3, "disagree": 0}, "mean_difference": -0.1, "mean_absolute_difference_as_percent_of_the_mean_size": 5.5, "mean_absolute_difference_in_changes_between_members_as_percent_of_their_mean_size": 12.1}, "RPBE against r²SCAN+rVV10": {"on_each_member's_sign": {"agree": 3, "disagree": 0}, "on_each_pair's_order": {"agree": 3, "disagree": 0}, "mean_difference": -2.25, "mean_absolute_difference_as_percent_of_the_mean_size": 57.7, "mean_absolute_difference_in_changes_between_members_as_percent_of_their_mean_size": 32.7}}}, {"quantity": "the energy of the whole removal from the bulk crystal, in eV", "methods_and_checks": ["A model of a step in thermal atomic layer etching. Materials and reagents are varied systematically, so this pair needn't be a known or workable etch. Each value is the energy of its equation's right side less the left, so a large positive one is a very unfavourable step. What isn't in square brackets is a gas. Each gas is the one written molecule, though some would condense or form dimers, as those of Al and Ga do strongly. Plane-wave PAW DFT, with no zero-point terms. Learned potentials proposed the structures, r²SCAN+rVV10 converged them, and any other method is a single point on those. RPBE has no dispersion term, so can put a state that dispersion binds, as it does a large adsorbed molecule, far too high. This sort missed our check against the temperatures at which chlorosilanes and TiCl₄ begin to etch fluoride powders, which tests only an order. Over 17 cases, the energy of an atom's whole removal from one flat face in r²SCAN+rVV10 put 28 of 38 like pairs (74%) in the measured order, where the mark was 75% and chance gives 50%. Those cases rest on seven slabs, and no other ligand or sort of surface was tested. With two or more ligands on the atom, one search alone can miss a far lower form. "], "members": [{"member": "MgF₂", "note": "[Mg's share of the crystal] + 2 HI → MgI₂ + 2 HF.", "r²SCAN+rVV10": 3.81, "HSE06-D3(BJ)": 3.47, "rev-vdW-DF2": 3.46, "RPBE": 2.56, "ωB97M-V": 3.63}, {"member": "NiF₂", "note": "[Ni's share of the crystal] + 2 HI → NiI₂ + 2 HF.", "r²SCAN+rVV10": 1.89, "HSE06-D3(BJ)": 1.55, "rev-vdW-DF2": 0.78, "RPBE": -0.12, "ωB97M-V": 2.04}, {"member": "ZnF₂", "note": "[Zn's share of the crystal] + 2 HI → ZnI₂ + 2 HF.", "r²SCAN+rVV10": 1.01, "HSE06-D3(BJ)": 0.53, "rev-vdW-DF2": 0.46, "RPBE": -0.47, "ωB97M-V": 0.85}], "agreement": {"margin": 0.03, "all methods but RPBE": {"on_each_member's_sign": {"agree": 3, "disagree": 0}, "on_each_pair's_order": {"agree": 3, "disagree": 0}}, "all methods": {"on_each_member's_sign": {"agree": 1, "disagree": 2}, "on_each_pair's_order": {"agree": 3, "disagree": 0}}, "HSE06-D3(BJ) against r²SCAN+rVV10": {"on_each_member's_sign": {"agree": 3, "disagree": 0}, "on_each_pair's_order": {"agree": 3, "disagree": 0}, "mean_difference": -0.387, "mean_absolute_difference_as_percent_of_the_mean_size": 17.3, "mean_absolute_difference_in_changes_between_members_as_percent_of_their_mean_size": 5.0}, "rev-vdW-DF2 against r²SCAN+rVV10": {"on_each_member's_sign": {"agree": 3, "disagree": 0}, "on_each_pair's_order": {"agree": 3, "disagree": 0}, "mean_difference": -0.67, "mean_absolute_difference_as_percent_of_the_mean_size": 30.0, "mean_absolute_difference_in_changes_between_members_as_percent_of_their_mean_size": 27.1}, "ωB97M-V against r²SCAN+rVV10": {"on_each_member's_sign": {"agree": 3, "disagree": 0}, "on_each_pair's_order": {"agree": 3, "disagree": 0}, "mean_difference": -0.0633, "mean_absolute_difference_as_percent_of_the_mean_size": 7.3, "mean_absolute_difference_in_changes_between_members_as_percent_of_their_mean_size": 11.8}, "RPBE against r²SCAN+rVV10": {"on_each_member's_sign": {"agree": 1, "disagree": 2}, "on_each_pair's_order": {"agree": 3, "disagree": 0}, "mean_difference": -1.58, "mean_absolute_difference_as_percent_of_the_mean_size": 70.6, "mean_absolute_difference_in_changes_between_members_as_percent_of_their_mean_size": 27.1}}}, {"quantity": "the energy to take up the last ligand from another reagent, in eV", "methods_and_checks": ["A model of a step in thermal atomic layer etching. Materials and reagents are varied systematically, so this pair needn't be a known or workable etch. Each value is the energy of its equation's right side less the left, so a large positive one is a very unfavourable step. What isn't in square brackets is a gas. Each gas is the one written molecule, though some would condense or form dimers, as those of Al and Ga do strongly. Plane-wave PAW DFT, with no zero-point terms. Learned potentials proposed the structures, r²SCAN+rVV10 converged them, and any other method is a single point on those. RPBE has no dispersion term, so can put a state that dispersion binds, as it does a large adsorbed molecule, far too high. This sort missed our check against the temperatures at which chlorosilanes and TiCl₄ begin to etch fluoride powders, which tests only an order. Over 17 cases, the energy of an atom's whole removal from one flat face in r²SCAN+rVV10 put 28 of 38 like pairs (74%) in the measured order, where the mark was 75% and chance gives 50%. Those cases rest on seven slabs, and no other ligand or sort of surface was tested. With two or more ligands on the atom, one search alone can miss a far lower form. "], "members": [{"member": "MgF₂", "note": "[Mg with 1 I] + SiI₄ → [Mg with 2 I] + SiFI₃. With 2 I, a ligand is mainly bonded to a neighbouring Mg atom. By a learned potential, the surface with 2 I on its Mg atom and 2 F fewer is metastable by about 0.8 eV.", "r²SCAN+rVV10": 0.69, "HSE06-D3(BJ)": 0.57, "rev-vdW-DF2": 0.87, "RPBE": 1.18, "ωB97M-V": 0.61}, {"member": "NiF₂", "note": "[Ni with 1 I] + SiI₄ → [Ni with 2 I] + SiFI₃.", "r²SCAN+rVV10": -0.58, "HSE06-D3(BJ)": -0.47, "rev-vdW-DF2": -0.82, "RPBE": -0.29, "ωB97M-V": -0.48}, {"member": "ZnF₂", "note": "[Zn with 1 I] + SiI₄ → [Zn with 2 I] + SiFI₃. By a learned potential, the surface with 2 I on its Zn atom and 2 F fewer is metastable by about 0.2 eV.", "r²SCAN+rVV10": -0.76, "HSE06-D3(BJ)": -0.7, "rev-vdW-DF2": -0.66, "RPBE": -0.17, "ωB97M-V": -0.77}], "agreement": {"margin": 0.03, "all methods but RPBE": {"on_each_member's_sign": {"agree": 3, "disagree": 0}, "on_each_pair's_order": {"agree": 2, "disagree": 1}}, "all methods": {"on_each_member's_sign": {"agree": 3, "disagree": 0}, "on_each_pair's_order": {"agree": 2, "disagree": 1}}, "HSE06-D3(BJ) against r²SCAN+rVV10": {"on_each_member's_sign": {"agree": 3, "disagree": 0}, "on_each_pair's_order": {"agree": 3, "disagree": 0}, "mean_difference": 0.0167, "mean_absolute_difference_as_percent_of_the_mean_size": 14.3, "mean_absolute_difference_in_changes_between_members_as_percent_of_their_mean_size": 15.9}, "rev-vdW-DF2 against r²SCAN+rVV10": {"on_each_member's_sign": {"agree": 3, "disagree": 0}, "on_each_pair's_order": {"agree": 2, "disagree": 1}, "mean_difference": 0.0133, "mean_absolute_difference_as_percent_of_the_mean_size": 25.6, "mean_absolute_difference_in_changes_between_members_as_percent_of_their_mean_size": 29.0}, "ωB97M-V against r²SCAN+rVV10": {"on_each_member's_sign": {"agree": 3, "disagree": 0}, "on_each_pair's_order": {"agree": 3, "disagree": 0}, "mean_difference": 0.00333, "mean_absolute_difference_as_percent_of_the_mean_size": 9.4, "mean_absolute_difference_in_changes_between_members_as_percent_of_their_mean_size": 12.4}, "RPBE against r²SCAN+rVV10": {"on_each_member's_sign": {"agree": 3, "disagree": 0}, "on_each_pair's_order": {"agree": 2, "disagree": 1}, "mean_difference": 0.457, "mean_absolute_difference_as_percent_of_the_mean_size": 67.5, "mean_absolute_difference_in_changes_between_members_as_percent_of_their_mean_size": 20.7}}}, {"quantity": "the energy of the whole removal from this site by that reagent, in eV", "methods_and_checks": ["A model of a step in thermal atomic layer etching. Materials and reagents are varied systematically, so this pair needn't be a known or workable etch. Each value is the energy of its equation's right side less the left, so a large positive one is a very unfavourable step. What isn't in square brackets is a gas. Each gas is the one written molecule, though some would condense or form dimers, as those of Al and Ga do strongly. Plane-wave PAW DFT, with no zero-point terms. Learned potentials proposed the structures, r²SCAN+rVV10 converged them, and any other method is a single point on those. RPBE has no dispersion term, so can put a state that dispersion binds, as it does a large adsorbed molecule, far too high. This sort missed our check against the temperatures at which chlorosilanes and TiCl₄ begin to etch fluoride powders, which tests only an order. Over 17 cases, the energy of an atom's whole removal from one flat face in r²SCAN+rVV10 put 28 of 38 like pairs (74%) in the measured order, where the mark was 75% and chance gives 50%. Those cases rest on seven slabs, and no other ligand or sort of surface was tested. With two or more ligands on the atom, one search alone can miss a far lower form. "], "members": [{"member": "MgF₂", "note": "[surface] + 2 SiI₄ → [vacancy] + MgI₂ + 2 SiFI₃. In r²SCAN+rVV10 the vacancy can heal by 1.0 eV.", "r²SCAN+rVV10": 4.5, "HSE06-D3(BJ)": 4.44, "rev-vdW-DF2": 4.06, "RPBE": 2.93, "ωB97M-V": 4.25}, {"member": "NiF₂", "note": "[surface] + 2 SiI₄ → [vacancy] + NiI₂ + 2 SiFI₃. In r²SCAN+rVV10 the vacancy can heal by 0.9 eV. HSE06-D3(BJ) is less sure here.", "r²SCAN+rVV10": 2.72, "HSE06-D3(BJ)": 2.62, "rev-vdW-DF2": 1.3, "RPBE": 0.0, "ωB97M-V": 2.88}, {"member": "ZnF₂", "note": "[surface] + 2 SiI₄ → [vacancy] + ZnI₂ + 2 SiFI₃. In r²SCAN+rVV10 the vacancy can heal by 0.7 eV.", "r²SCAN+rVV10": 1.05, "HSE06-D3(BJ)": 0.79, "rev-vdW-DF2": 0.39, "RPBE": -0.88, "ωB97M-V": 0.82}], "agreement": {"margin": 0.03, "all methods but RPBE": {"on_each_member's_sign": {"agree": 3, "disagree": 0}, "on_each_pair's_order": {"agree": 3, "disagree": 0}}, "all methods": {"on_each_member's_sign": {"agree": 1, "disagree": 1, "too_close_to_tell": 1}, "on_each_pair's_order": {"agree": 3, "disagree": 0}}, "HSE06-D3(BJ) against r²SCAN+rVV10": {"on_each_member's_sign": {"agree": 3, "disagree": 0}, "on_each_pair's_order": {"agree": 3, "disagree": 0}, "mean_difference": -0.14, "mean_absolute_difference_as_percent_of_the_mean_size": 5.1, "mean_absolute_difference_in_changes_between_members_as_percent_of_their_mean_size": 5.8}, "rev-vdW-DF2 against r²SCAN+rVV10": {"on_each_member's_sign": {"agree": 3, "disagree": 0}, "on_each_pair's_order": {"agree": 3, "disagree": 0}, "mean_difference": -0.84, "mean_absolute_difference_as_percent_of_the_mean_size": 30.5, "mean_absolute_difference_in_changes_between_members_as_percent_of_their_mean_size": 28.4}, "ωB97M-V against r²SCAN+rVV10": {"on_each_member's_sign": {"agree": 3, "disagree": 0}, "on_each_pair's_order": {"agree": 3, "disagree": 0}, "mean_difference": -0.107, "mean_absolute_difference_as_percent_of_the_mean_size": 7.7, "mean_absolute_difference_in_changes_between_members_as_percent_of_their_mean_size": 11.9}, "RPBE against r²SCAN+rVV10": {"on_each_member's_sign": {"agree": 1, "disagree": 1, "too_close_to_tell": 1}, "on_each_pair's_order": {"agree": 3, "disagree": 0}, "mean_difference": -2.07, "mean_absolute_difference_as_percent_of_the_mean_size": 75.2, "mean_absolute_difference_in_changes_between_members_as_percent_of_their_mean_size": 33.3}}}]}